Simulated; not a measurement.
{"material": "amorphous SiO₂/largely crystalline HfO₂ with an oxide layer of 75% Tl and 25% Sc", "family": "dipole layers between amorphous silica and largely crystalline hafnia", "design": {"dopant": "Sc", "codopant": "Tl", "share": 75}, "added_cations_1e14_per_cm2": {"Sc": 1.81, "Tl": 5.44}, "method": "Learned potentials made this structure. NEP89 quenched the two films, and PET-MAD relaxed them, and then, with every mass set to 25 u, melted the middle of the stack at 5000 K, held it at 3200 K for 4.5 ps, cooled it to 1400 K in 9 ps and then to 100 K, and relaxed it. r²SCAN at 500 eV (PAW, Γ point, dipole correction) then relaxed it for up to 12 steps, towards 0.12 eV/Å. Atoms tagged 0 stayed where the potentials put them, and those tagged 2 moved as one body. The undoped stacks' and crystalline oxides' values were calculated beforehand in the DFT code, with the same PAW files. A threshold shift is the vacuum step of a blank, which is the same stack with a layer of HfO₂, less this stack's.", "check_against_measurements": "This method missed its check: for six elements, differences between mean shifts were 0.32 V off, where 0.25 was allowed and predicting no change gives 0.44. That supports a large change's direction, and not its size. The other quantities are unchecked. Measured with Sc alone, in other stacks: −0.05 V for a whole film of its oxide, with fixed charge taken out (Adachi et al., ECS Transactions 11(4), 157, 2007). No measured shift was compared for Tl.", "limits": "There is no silicon channel, gate metal or fixed charge, and the layer was put at the interface by hand. The potentials have no explicit long-range electrostatics. PET-MAD's energies favour large dipoles more than r²SCAN's do, so it probably exaggerates differences between layers. The slab's free faces can set its gap. The melt's height is fixed by an assumed volume for each oxide, which the added thickness mostly repeats.", "note": "This is one small glass. Its step scatters from glass to glass by 0.6 to 1.2 V, depending on the layer, so only the mean of many is a prediction. A state's shares are as the DFT code divides it among the atoms, and another division would give other shares.", "zero_of_the_shifts": "The blank only adds HfO₂ to HfO₂, which should shift nothing, yet its vacuum step lies 0.26 ± 0.05 V from that of the stack with no layer, for an unknown cause. So the zero of these shifts is unsure by about that much, and those from the blank were mostly more negative than the measured ones.", "threshold_shift_of_all_cells_V": {"mean": -1.043, "standard_error": 0.072, "cells": 125, "mean_from_the_stack_with_no_layer": -0.776}, "r2SCAN": {"vacuum_step_hafnia_less_silica_eV": -0.789, "slab_gap_eV": 3.204, "highest_filled_state_shares": {"O": 0.63, "Si": 0.03, "Hf": 0.01, "Tl": 0.33, "Sc": 0.0}, "lowest_empty_state_shares": {"O": 0.33, "Si": 0.01, "Hf": 0.05, "Tl": 0.61, "Sc": 0.0}, "threshold_shift_V": 0.055, "largest_force_left_eV_per_angstrom": 0.094, "dopants": {"Sc": {"effective_coordination_number": 5.2, "oxygen_bond_angstrom": 2.083, "share_of_its_oxygens_on_Si": 0.5, "share_of_its_oxygens_on_Hf": 0.5}, "Tl": {"effective_coordination_number": 4.1, "oxygen_bond_angstrom": 2.729, "share_of_its_oxygens_on_Si": 0.67, "share_of_its_oxygens_on_Hf": 0.46}}, "Si_O_Si_bridges": 44, "oxygens_on_one_Si": 9, "O_O_bonds": 0}, "structure_from_the_learned_potentials": {"cell_angstrom": [10.5, 10.5, 29.0], "elements": "O O Si O O O O O O O Si O O O Si Si O O Si Si O O Si Si O O Si O Si Si O Si Si Si Si Si O Si Si O Si O Si O O O O O Si O O O O O O Si O O O O O O O Si O O Si O O O O O O Hf Hf Hf O O O Hf O O O O O Hf O O O Hf Hf Hf O O O Hf O O O O O Hf O O O O O O O Hf O O O O Hf O Hf O O Hf Hf O O O Hf O O O O O Hf O Hf Hf Hf Hf O Hf O O O Hf O Hf O Tl Sc Tl Tl O Sc Tl O O Tl Tl O O", "tags": "10100010110100101111011010000011100011111111101011110000100000100001011122112221211122111112122221211212212122121111121221112222222111121112222111111111111111", "positions_angstrom": [[8.649, 9.125, 9.952], [10.096, 2.97, 6.1], [2.325, 0.42, 11.296], [10.276, 7.886, 8.223], [8.275, 9.634, 7.579], [0.673, 5.413, 7.341], [8.479, 1.446, 9.567], [6.567, 9.819, 5.434], [0.989, 6.159, 9.803], [1.354, 1.217, 12.421], [7.968, 6.648, 6.448], [6.152, 6.162, 13.364], [10.433, 0.871, 7.644], [6.603, 4.826, 8.44], [6.222, 7.133, 12.086], [10.237, 1.318, 6.089], [5.363, 1.061, 15.245], [9.337, 1.004, 16.094], [8.23, 9.413, 13.053], [1.895, 5.206, 10.875], [8.426, 7.992, 5.593], [3.057, 2.002, 10.866], [9.152, 2.39, 15.249], [3.906, 7.888, 7.998], [2.706, 4.339, 9.743], [9.047, 0.356, 5.465], [1.273, 0.52, 8.475], [5.052, 3.951, 6.619], [8.095, 9.594, 5.966], [8.754, 8.41, 8.531], [8.025, 4.048, 10.478], [3.797, 8.827, 11.107], [2.924, 2.791, 9.463], [2.573, 0.771, 5.935], [4.541, 2.48, 7.07], [5.128, 10.182, 6.1], [3.993, 10.476, 11.105], [0.462, 2.632, 12.383], [8.013, 0.105, 10.394], [9.445, 8.878, 13.919], [6.572, 4.721, 10.091], [4.897, 8.073, 11.984], [6.48, 1.152, 14.054], [5.484, 3.722, 10.709], [10.114, 2.603, 13.847], [2.347, 10.496, 7.371], [5.914, 1.732, 12.71], [4.578, 6.407, 7.85], [9.046, 2.943, 9.859], [1.228, 4.08, 12.027], [6.489, 6.237, 10.735], [10.034, 2.577, 11.079], [7.896, 7.128, 8.018], [5.435, 1.147, 6.782], [3.135, 2.264, 6.274], [9.962, 4.317, 7.062], [8.571, 0.077, 11.943], [4.354, 2.448, 8.676], [2.32, 7.533, 7.76], [6.473, 6.124, 6.091], [8.878, 5.3, 6.338], [1.109, 0.936, 5.254], [3.92, 8.379, 9.552], [0.96, 6.769, 8.235], [9.624, 3.639, 8.508], [4.681, 8.892, 6.985], [5.628, 5.337, 7.242], [1.718, 2.119, 8.674], [3.78, 10.468, 5.176], [2.321, 9.192, 11.837], [7.136, 10.173, 14.035], [1.373, 10.454, 9.963], [5.822, 5.715, 21.814], [7.077, 2.213, 23.395], [8.763, 4.039, 18.347], [6.162, 2.214, 19.711], [8.545, 5.717, 22.0], [5.823, 2.213, 21.813], [5.785, 0.464, 23.77], [0.852, 5.733, 19.666], [5.783, 7.47, 23.77], [10.021, 5.813, 18.069], [1.961, 0.464, 20.047], [9.925, 2.236, 18.37], [0.53, 3.965, 23.762], [9.661, 7.465, 22.288], [2.42, 2.189, 18.202], [9.91, 7.478, 20.126], [4.987, 1.712, 18.071], [3.398, 0.39, 18.628], [5.81, 2.539, 16.472], [7.079, 9.212, 23.395], [4.723, 0.442, 20.203], [3.297, 2.216, 22.009], [5.825, 9.21, 21.812], [9.659, 3.965, 22.287], [0.531, 0.464, 23.762], [7.291, 0.521, 19.641], [8.547, 9.214, 22.001], [4.702, 3.852, 20.01], [9.26, 3.742, 16.157], [4.409, 7.468, 22.3], [4.743, 9.228, 18.178], [8.226, 7.463, 23.818], [2.971, 3.965, 23.822], [7.503, 9.128, 17.964], [5.783, 3.967, 23.77], [1.959, 4.02, 19.889], [8.224, 3.965, 23.814], [1.822, 9.214, 23.395], [7.368, 2.486, 17.792], [0.529, 7.465, 23.762], [4.731, 7.539, 20.202], [7.235, 7.499, 19.95], [6.116, 5.737, 19.681], [4.712, 5.849, 18.306], [0.916, 2.256, 19.709], [0.573, 5.709, 21.806], [7.487, 8.15, 12.316], [1.823, 5.713, 23.394], [7.078, 5.715, 23.395], [1.932, 7.451, 19.97], [4.39, 3.825, 16.552], [7.258, 3.946, 19.84], [9.66, 0.466, 22.289], [3.295, 9.218, 22.009], [2.97, 0.466, 23.824], [3.295, 5.717, 22.008], [0.57, 2.213, 21.807], [8.226, 0.464, 23.817], [4.411, 0.466, 22.301], [9.926, 0.355, 20.062], [8.864, 0.428, 18.255], [0.839, 9.206, 19.678], [6.101, 9.229, 19.654], [4.411, 3.968, 22.298], [9.924, 4.088, 20.094], [3.452, 4.139, 18.353], [2.212, 5.726, 18.006], [0.572, 9.21, 21.807], [8.543, 2.214, 22.001], [1.824, 2.215, 23.394], [2.969, 7.465, 23.823], [8.665, 7.478, 18.532], [7.524, 5.781, 18.09], [4.174, 4.607, 13.176], [5.291, 1.662, 10.866], [0.65, 9.904, 15.266], [0.751, 5.406, 15.83], [2.733, 6.188, 11.783], [3.437, 7.501, 18.633], [5.934, 8.573, 15.904], [6.433, 0.167, 10.28], [2.245, 9.27, 18.155], [8.439, 5.533, 13.579], [0.372, 7.701, 11.998], [9.994, 9.179, 18.086], [7.501, 2.323, 14.772]]}, "structure_after_r2SCAN": {"cell_angstrom": [10.5, 10.5, 29.0], "elements": "O O Si O O O O O O O Si O O O Si Si O O Si Si O O Si Si O O Si O Si Si O Si Si Si Si Si O Si Si O Si O Si O O O O O Si O O O O O O Si O O O O O O O Si O O Si O O O O O O Hf Hf Hf O O O Hf O O O O O Hf O O O Hf Hf Hf O O O Hf O O O O O Hf O O O O O O O Hf O O O O Hf O Hf O O Hf Hf O O O Hf O O O O O Hf O Hf Hf Hf Hf O Hf O O O Hf O Hf O Tl Sc Tl Tl O Sc Tl O O Tl Tl O O", "tags": "10100010110100101111011010000011100011111111101011110000100000100001011122112221211122111112122221211212212122121111121221112222222111121112222111111111111111", "positions_angstrom": [[8.676, 9.132, 9.948], [10.096, 2.97, 6.1], [2.392, 0.418, 11.254], [10.276, 7.886, 8.223], [8.275, 9.634, 7.579], [0.673, 5.413, 7.341], [8.452, 1.476, 9.572], [6.567, 9.819, 5.434], [1.013, 6.183, 9.792], [1.436, 1.246, 12.355], [7.968, 6.648, 6.448], [6.218, 6.167, 13.345], [10.433, 0.871, 7.644], [6.603, 4.826, 8.44], [6.304, 7.169, 12.101], [10.237, 1.318, 6.089], [5.568, 1.494, 15.098], [9.648, 1.364, 15.817], [8.314, 9.499, 13.054], [2.027, 5.275, 10.768], [8.426, 7.992, 5.593], [3.1, 2.028, 10.834], [9.39, 2.718, 14.976], [3.906, 7.888, 7.998], [2.784, 4.383, 9.625], [9.047, 0.356, 5.465], [1.273, 0.52, 8.475], [5.052, 3.951, 6.619], [8.095, 9.594, 5.966], [8.754, 8.41, 8.531], [8.062, 4.068, 10.491], [3.859, 8.826, 11.097], [2.93, 2.813, 9.438], [2.573, 0.771, 5.935], [4.541, 2.48, 7.07], [5.128, 10.182, 6.1], [4.042, 10.488, 11.041], [0.639, 2.707, 12.211], [8.014, 0.105, 10.368], [9.572, 9.006, 13.884], [6.609, 4.755, 10.09], [4.988, 8.12, 11.973], [6.67, 1.308, 13.925], [5.509, 3.766, 10.684], [10.337, 2.814, 13.63], [2.347, 10.496, 7.371], [6.12, 1.741, 12.522], [4.578, 6.407, 7.85], [9.06, 2.951, 9.846], [1.383, 4.142, 11.862], [6.59, 6.276, 10.738], [10.167, 2.602, 10.951], [7.896, 7.128, 8.018], [5.435, 1.147, 6.782], [3.135, 2.264, 6.274], [9.962, 4.317, 7.062], [8.599, 0.129, 11.899], [4.354, 2.448, 8.676], [2.32, 7.533, 7.76], [6.473, 6.124, 6.091], [8.878, 5.3, 6.338], [1.109, 0.936, 5.254], [3.951, 8.377, 9.544], [0.96, 6.769, 8.235], [9.624, 3.639, 8.508], [4.681, 8.892, 6.985], [5.628, 5.337, 7.242], [1.717, 2.125, 8.675], [3.78, 10.468, 5.176], [2.398, 9.211, 11.844], [7.267, 10.306, 14.053], [1.411, 10.44, 9.951], [6.384, 6.264, 21.354], [7.639, 2.762, 22.935], [9.225, 4.559, 17.902], [6.668, 2.789, 19.272], [9.108, 6.266, 21.54], [6.385, 2.763, 21.353], [6.347, 1.014, 23.31], [1.372, 6.255, 19.2], [6.346, 8.019, 23.309], [10.507, 6.314, 17.606], [2.494, 1.006, 19.579], [10.37, 2.771, 17.922], [1.092, 4.515, 23.301], [10.224, 8.015, 21.828], [2.838, 2.726, 17.707], [10.457, 7.999, 19.67], [5.353, 2.456, 17.724], [3.898, 0.947, 18.162], [6.199, 3.097, 16.059], [7.641, 9.761, 22.935], [5.242, 0.981, 19.732], [3.86, 2.766, 21.549], [6.388, 9.76, 21.352], [10.222, 4.515, 21.827], [1.093, 1.014, 23.302], [7.783, 1.08, 19.215], [9.109, 9.764, 21.541], [5.236, 4.454, 19.583], [9.486, 4.157, 15.722], [4.972, 8.018, 21.839], [5.254, 9.776, 17.722], [8.789, 8.013, 23.358], [3.534, 4.515, 23.361], [8.014, 9.649, 17.573], [6.346, 4.517, 23.31], [2.492, 4.552, 19.435], [8.787, 4.515, 23.354], [2.384, 9.764, 22.935], [7.754, 3.057, 17.383], [1.092, 8.015, 23.302], [5.269, 8.082, 19.733], [7.772, 8.026, 19.522], [6.624, 6.291, 19.23], [5.212, 6.394, 17.84], [1.4, 2.793, 19.229], [1.135, 6.259, 21.345], [7.547, 8.21, 12.379], [2.386, 6.262, 22.934], [7.641, 6.265, 22.935], [2.467, 7.979, 19.499], [4.823, 4.424, 16.05], [7.792, 4.516, 19.416], [10.222, 1.016, 21.829], [3.857, 9.767, 21.549], [3.533, 1.015, 23.364], [3.858, 6.266, 21.548], [1.132, 2.763, 21.347], [8.788, 1.013, 23.356], [4.973, 1.016, 21.84], [10.477, 0.904, 19.62], [9.335, 0.905, 17.867], [1.378, 9.739, 19.221], [6.612, 9.772, 19.198], [4.974, 4.517, 21.838], [10.467, 4.618, 19.63], [3.962, 4.654, 17.917], [2.705, 6.237, 17.526], [1.134, 9.76, 21.347], [9.105, 2.764, 21.541], [2.386, 2.764, 22.933], [3.532, 8.015, 23.362], [9.178, 8.005, 18.105], [7.997, 6.342, 17.61], [4.291, 4.567, 13.068], [5.338, 1.661, 10.758], [0.943, 10.197, 14.957], [1.251, 5.931, 15.446], [2.882, 6.272, 11.642], [3.951, 8.053, 18.169], [6.389, 8.229, 15.699], [6.441, 0.117, 10.188], [2.75, 9.811, 17.684], [8.585, 5.396, 13.211], [0.49, 7.704, 12.071], [10.511, 9.688, 17.656], [7.764, 2.543, 14.459]]}, "run_times": ["melt and quench of 2 cells with the learned potential PET-MAD, 64 runs (158 atoms): 2,250 to 5,019 s each on 4 vCPUs (AMD EPYC, Intel Xeon).", "r²SCAN relaxation, 125 runs (158 atoms): 89 to 966 s each on 16 vCPUs (AMD EPYC, Intel Xeon).", "HSE06 single point, 4 runs (158 atoms): 521 to 695 s each on 16 vCPUs (AMD EPYC, Intel Xeon)."]}